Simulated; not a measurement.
{"formula": "VNiPd6", "space_group": "P4/mmm", "property": "altermagnetism and spin splitting", "method": {"name": "r²SCAN", "program": "dft", "known_error": "Its classing of a given order agreed with a second analysis for all 137 antiferromagnets in our tests, so it is as sure as the calculated order and structure."}, "notes": ["In the calculated order, spins are opposed in all of the Ni–Ni pairs at 3.85 Å and in all of the V–V pairs at 3.85 Å. The real crystal's pattern can be another.", "The remaining notes are on the crystal's structure and ground state.", "r²SCAN can give a metal moments that are too large, or that the real one lacks, and can choose the wrong order."], "structure": {"cell": {"a": 5.455, "c": 3.848}, "sites": [["V", "1a", 0, 0, 0], ["Ni", "1c", 0.5, 0.5, 0], ["Pd", "2f", 0, 0.5, 0], ["Pd", "4k", 0.2478, 0.2478, 0.5]], "relaxed_in": "r²SCAN", "starting_structure": "a calculated one from the Alexandria database"}, "values": {"is_altermagnet": false, "largest_spin_moment_within_a_sphere_μB": 1.52}, "ground_state": {"method": "r²SCAN", "program": "dft", "energy_above_hull_meV_per_atom": 29, "magnetic_order": "antiferromagnetic"}, "notes_on_the_results": {"notes": ["It isn't an altermagnet, since a translation takes one spin's atoms to the other's, which makes the two spins' bands the same at every k-point. None of the orders that were searched is one."]}}